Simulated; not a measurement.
{"formula": "Ca4Pt2Cu", "space_group": "R-3m", "property": "relaxed structure and formation energy", "method": {"name": "r²SCAN", "program": "our DFT code", "known_error": "On alloys and other crystals with few anions or none in our tests, it missed measured formation enthalpies by 0.05 eV per atom and volumes by 1.5% on average. Its competing phases and elements may have used any of our builds. Put on one zero, their energies agreed within 0.13 meV per atom in nine of ten, but about one magnetic run in fifty ended in another state."}, "notes": ["The values with spin–orbit coupling rest on a further run, with no atom moved. All the others leave it out. In our tests on six compounds, our DFT code and VASP differed by 0.01 eV per atom on average in the coupling's effect on the formation energy.", "The hull is built from a list of measured and predicted phases of these elements, in the same method. Most of those were relaxed by a learned potential and then loosely by DFT, which in a few left the potential's cell as it was.", "In our tests the cohesive energies of 22 transition metals missed by 0.4 eV per atom on average, and a compound carries its elements' errors in proportion.", "The states at the Fermi level are averaged over about 0.1 eV.", "A label such as Ca1 counts that element's sites, in the structure's order.", "The formation energy is relative to fcc Ca, fcc Pt and fcc Cu.", "Our list of phases has no other structure of this formula, so none was compared."], "values": {"formation_energy_eV_per_atom": -0.643, "energy_above_hull_meV_per_atom": 67, "cohesive_energy_eV_per_atom": 4.01, "band_gap_eV": 0.0, "states_at_fermi_level_per_eV_per_atom": 0.39, "unenhanced_sommerfeld_coefficient_mJ_per_K2_per_mol_of_atoms": 0.92, "density_g_per_cm3": 6.06, "volume_Å3_per_atom": 24.03, "magnetic_order": "none", "formation_energy_with_spin_orbit_eV_per_atom": -0.612, "band_gap_with_spin_orbit_eV": 0.0, "states_at_fermi_level_with_spin_orbit_per_eV_per_atom": 0.43, "dimensions_of_bonding": 3, "is_polar": false, "nearest_neighbours_Å": {"Ca–Pt": 2.98, "Ca–Cu": 3.03}, "neighbours": {"Ca1": "4 Pt (1 at 3.03 and 3 at 3.04 Å), 1 Cu at 3.04 Å and 6 Ca (3 at 3.44 and 3 at 3.47 Å)", "Ca2": "4 Pt (3 at 2.98 and 1 at 3.00 Å), 3 Cu at 3.03 Å and 6 Ca (3 at 3.47 and 3 at 3.53 Å)", "Pt": "8 Ca at 2.98 to 3.04 Å and 3 Cu at 3.45 Å", "Cu": "8 Ca (6 at 3.03 and 2 at 3.04 Å) and 6 Pt at 3.45 Å"}, "lowest_mixture_of_other_formulas": [{"formula": "Ca7Pt3", "space_group": "Pnma", "share_of_atoms": 0.457, "formation_energy_eV_per_atom": -0.769, "structure_is_by_analogy": true}, {"formula": "Ca3Pt2", "space_group": "R-3", "share_of_atoms": 0.371, "formation_energy_eV_per_atom": -0.911, "structure_is_from": "the Materials Project"}, {"formula": "CaCu5", "space_group": "P6/mmm", "share_of_atoms": 0.171, "formation_energy_eV_per_atom": -0.115, "structure_is_from": "the Materials Project"}], "energy_above_that_mixture_meV_per_atom": 67}, "structure": {"cell": {"a": 4.922, "c": 24.051}, "sites": [["Ca", "6c", 0, 0, 0.1263], ["Ca", "6c", 0, 0, 0.3768], ["Pt", "6c", 0, 0, 0.2523], ["Cu", "3a", 0, 0, 0]], "relaxed_in": "r²SCAN", "before_relaxation": {"source": "a guess, made by putting other elements into a known structure and scaling its cell", "space_group": "R-3m", "cell": {"a": 5.001, "c": 23.631}, "sites": [["Ca", "6c", 0, 0, 0.1306], ["Ca", "6c", 0, 0, 0.3857], ["Pt", "6c", 0, 0, 0.2549], ["Cu", "3a", 0, 0, 0]]}}, "notes_on_the_results": {"notes": ["DFT reaches this structure both by itself and after a learned potential has taken the relaxation's first steps. No distortion of lower symmetry was looked for, except any that an order of spins or orbitals brings, so the crystal may be unstable against one.", "No lower state came from starting with parallel spins."]}, "run_times": {"relaxation_and_ground_state": ["The learned potential PET-MAD, first guess at the structure, which DFT may not use (7 atoms): 11 s on 4 vCPUs (AMD EPYC).", "Our DFT code, r²SCAN single point, 6 runs (7 atoms): from 7 s (64 k-points, spin-polarised) to 15 s (196 k-points, spin-polarised, light settings) on 4 vCPUs (AMD EPYC), summing to 61 s.", "Our DFT code, r²SCAN relaxation, 2 runs (7 atoms, 4 steps): 7 s (108 k-points) and 13 s (256 k-points) on 4 vCPUs (AMD EPYC).", "Our DFT code, r²SCAN single point with band energies (7 atoms, 256 k-points, bands at 150 k-points): 11 s on 4 vCPUs (AMD EPYC).", "Our DFT code, r²SCAN single point with density of states (7 atoms, 108 k-points, 864-point k-mesh for the density of states): 14 s on 4 vCPUs (AMD EPYC).", "Our DFT code, r²SCAN+SOC single point with density of states (7 atoms, 108 k-points, 864-point k-mesh for the density of states): 18 s on 16 vCPUs (AMD EPYC).", "Together these used 13 vCPU-minutes."]}}